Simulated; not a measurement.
{"formula": "CdS", "space_group": "Pm-3n", "property": "orbital make-up of the electronic states", "method": {"name": "r²SCAN+rVV10, with Löwdin's projections of the states", "program": "our DFT code", "known_error": "In our tests on 61 crystals, our DFT code and VASP agreed within 0.05 eV on a centre and 1 point on a share nine times in ten, but another choice of orbitals often changes a share by 10 to 60% of itself, and typically moves a centre by 0.1 eV, or by 0.3 for an early metal's d and 0.7 for a metal's p."}, "notes": ["Our DFT code projects the states on free atoms' orbitals, made orthogonal by Löwdin's method, and our own script averages over energy, so counts and shares are approximate.", "A shell's centre is the mean energy of the middle 80% of its filled states, over all its element's atoms, and its marks are the means around their 10% and 90% points. Its count includes its share of the bonds, so a formally empty shell has one too.", "In our tests against measurement (in arXiv:1505.05245 and arXiv:2007.11150), r²SCAN put the d states of Zn and Cd 1.6 to 3.2 eV too high.", "Energies are from the valence-band top, and states are counted down to −17 eV. A shell may have gaps between its marks, so its centre is a mean and needn't be a level. Weight in a distant band can pull a mark far out, and the centre too.", "The shares of the highest filled and the lowest empty state are means over any states that are degenerate with them. Those within 0.3 eV can differ, since a flatter band nearby can outweigh that state.", "The remaining notes are on the crystal's structure and ground state.", "The gap in r²SCAN+rVV10 is typically 20 to 30% too narrow, by our tests."], "caution": "Some of these results are doubtful; see the notes after them.", "structure": {"cell": {"a": 7.201}, "sites": [["Cd", "6c", 0.25, 0, 0.5], ["S", "6d", 0.25, 0.5, 0]], "relaxed_in": "r²SCAN+rVV10", "starting_structure": "a calculated one from the Alexandria database"}, "values": {"filled_shells": {"Cd 4d": {"electrons_per_atom": 10.0, "centre_eV": -7.6, "lower_mark_eV": -7.9, "upper_mark_eV": -7.0}, "S 3p": {"electrons_per_atom": 5.2, "centre_eV": -1.95, "lower_mark_eV": -4.8, "upper_mark_eV": -0.6}}, "shares_within_0.3_eV_of_the_valence_band_top_percent": {"S 3p": 90, "Cd 4d": 7, "the rest": 3}, "shares_within_0.3_eV_of_the_conduction_band_bottom_percent": {"S 3p": 7, "the rest": 92}, "shares_of_the_highest_filled_state_percent": {"S 3p": 91, "Cd 4d": 7, "the rest": 2}, "shares_of_the_lowest_empty_state_percent": {"the rest": 100}}, "ground_state": {"method": "r²SCAN+rVV10", "program": "our DFT code", "energy_above_hull_meV_per_atom": 138, "magnetic_order": "none"}, "notes_on_the_results": {"notes": ["The rest of the states lies in shells that aren't named, such as most elements' outer s, or in no orbital, as between the atoms. At the conduction-band bottom it is so large that the named shells are a poor description. Most metals' empty p shells aren't projected on, so their neighbours' counts and shares take in part of that weight.", "The remaining notes are on the crystal's structure and ground state.", "The crystal lies 138 meV per atom above another structure of this formula, a measured one (COD 1011054) in space group P6_3mc."]}, "run_times": {"this_property": ["Our DFT code, r²SCAN+rVV10 single point with density of states (12 atoms, 4×4×4 k-mesh, 8×8×8 k-mesh for the density of states): 25 s on 16 vCPUs (Intel Xeon)."]}}